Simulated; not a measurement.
{"material": "amorphous Zr₄₃Mg₂₃Ta₂₂Si₁₂ oxide", "family": "amorphous high-κ oxides", "design": {"base": "Zr", "second": "Mg", "second_percent": 23, "third": "Si", "third_percent": 12, "fourth": "Ta", "fourth_percent": 22, "nitrogen": 0}, "nominal_atomic_percent": {"Mg": 7.99, "O": 65.28, "Si": 4.17, "Ta": 7.64, "Zr": 14.93}, "method": "One cell of this glass, which learned potentials quenched from the melt and DFT then relaxed. One cell's values scatter about the glass's. Springs kept the hot anions from pairing. So fast a quench leaves more disorder than a real glass has, and the composition may really crystallise or unmix. VASP then calculated the cells in r²SCAN+rVV10 at one k-point, without spin. A cell counts as relaxed if no force is over 0.15 eV/Å. A learned potential proposes how the ions follow a strain or a field, and directions in which it slides are pinned. That can leave one cell's modulus a fifth too high. The moduli are Voigt's averages, an upper bound. Neighbours are counted within 1.32 times the cation's usual distance to its three nearest anions, and their means are over the cations. The mean bond length averages each kind of bond's median. The formation energy is from the elements' crystals and molecules, whose runs had their own cutoff and k-meshes, with no correction. The electrons' responses are plain r²SCAN's. The spectrum is of independent electrons on a finer mesh, with the empty bands raised by HSE06's shift. Tauc's line is fitted where α is 30,000 to 200,000 per cm, and no gap is given where it ends well below the cells' lowest transitions. The index is at 633 nm, from ε∞ in a finite field, with that spectrum's dispersion.", "check_against_measurements": {"summary": "Against measurements on dense films and bulk glasses of oxides and oxynitrides, this method's mean error, and its root-mean-square error in a change, were: density 1% low and 5% (45 cases); Young's modulus 18% low and 21% (29 cases); index 1% high and 3% (34 cases); dielectric constant κ 3% low and 37% (76 cases); Tauc gap 13% low and 23% (31 cases, and 1 with no value). Over amorphous materials of all sorts, they were 1% high and 2% for 50 bond lengths, and 1% high and 13% for 53 coordination numbers. No formation energy or thermal conductivity was compared.", "properties": {"density": {"bar": "met", "least_change_taken_as_resolved": "12%"}, "Young's modulus": {"bar": "missed, with an error in a change of 21% (23% among films), against a bar of 11% and 64% for predicting no change", "least_change_taken_as_resolved": "26%"}, "refractive index": {"bar": "missed, with an error in a change of 4.1% among films, against a bar of 3.5% and 19% for predicting no change", "least_change_taken_as_resolved": "7%"}, "dielectric constant κ": {"bar": "missed, with an error in a change of 37% (45% among films), against a bar of 15% and 90% for predicting no change", "least_change_taken_as_resolved": "57%"}, "Tauc gap": {"bar": "missed, with an error in a change of 23%, against a bar of 9% and 39% for predicting no change", "least_change_taken_as_resolved": "26%"}, "mean bond length": {"bar": "missed, with an error in a change of 2.7% among films, against a bar of 2% and 22% for predicting no change", "least_change_taken_as_resolved": "4%"}, "mean coordination number": {"bar": "missed, with an error in a change of 13% (15% among films), against a bar of 10% and 69% for predicting no change", "least_change_taken_as_resolved": "17%"}}}, "known_limit": "In the comparison with measurements, five of nine films with much La or Zr had a calculated κ of 1.6 to 1.8 times the measured one, though two of LaLuO₃ had a third too little. So a rise in κ that comes from adding either may not be real.", "atoms_in_the_cell": {"Mg": 8, "O": 66, "Si": 4, "Ta": 8, "Zr": 15}, "density_g_per_cm3": 5.761, "youngs_modulus_gpa": 127.015, "mean_coordination": 5.886, "mean_bond_length_angstrom": 2.048, "formation_energy_ev_per_atom": -3.31, "bulk_modulus_gpa": 117.438, "shear_modulus_gpa": 48.121, "failures": [], "structure_from_the_learned_potential": {"cubic_cell_side_angstrom": 10.706, "positions_angstrom": {"Mg": [[4.102, 4.69, 8.109], [4.495, 6.855, 4.994], [7.309, 10.534, 8.407], [6.088, 2.035, 6.707], [3.862, 5.975, 0.691], [6.078, 8.631, 10.399], [7.516, 2.176, 1.315], [8.706, 6.942, 5.151]], "O": [[5.352, 5.344, 3.66], [1.939, 9.113, 3.26], [9.886, 8.789, 2.622], [7.556, 5.569, 6.033], [10.566, 4.314, 6.561], [7.615, 10.004, 10.256], [1.776, 1.166, 5.188], [0.195, 5.321, 4.035], [8.724, 5.092, 8.975], [5.741, 5.325, 0.764], [4.897, 7.687, 0.963], [6.05, 1.349, 8.591], [7.97, 3.085, 7.031], [9.19, 10.265, 7.786], [3.091, 5.645, 9.659], [8.954, 3.632, 4.586], [4.424, 3.28, 9.611], [2.843, 4.248, 1.287], [8.383, 5.54, 0.798], [6.415, 3.327, 5.065], [7.322, 0.298, 3.986], [10.623, 7.018, 5.86], [5.887, 10.614, 6.245], [9.557, 1.749, 9.203], [2.006, 2.741, 8.186], [2.65, 6.039, 4.57], [8.537, 7.728, 7.211], [7.921, 8.723, 4.651], [2.618, 6.934, 2.057], [9.933, 8.105, 0.128], [4.685, 2.718, 3.154], [2.986, 1.318, 10.456], [1.815, 8.616, 6.924], [0.442, 4.479, 9.593], [5.635, 1.508, 0.63], [3.557, 10.016, 0.995], [7.085, 7.077, 9.682], [5.996, 9.057, 8.382], [4.377, 3.059, 6.757], [7.045, 3.176, 10.187], [9.323, 2.852, 1.533], [4.231, 7.326, 7.544], [10.508, 1.732, 6.887], [3.409, 9.354, 8.916], [3.871, 8.99, 5.225], [0.563, 3.315, 2.882], [5.527, 7.899, 3.515], [8.241, 6.169, 3.371], [0.859, 10.631, 8.725], [7.105, 3.741, 2.551], [10.294, 1.168, 3.778], [6.004, 5.198, 8.365], [3.366, 0.291, 6.882], [7.357, 8.381, 1.602], [2.357, 5.643, 7.266], [5.913, 8.057, 6.021], [2.068, 1.34, 2.392], [0.74, 10.341, 0.856], [10.586, 9.667, 5.429], [0.326, 7.147, 8.662], [9.016, 0.362, 1.734], [0.27, 5.964, 1.488], [0.81, 2.359, 0.261], [1.975, 3.59, 5.428], [4.833, 10.433, 3.207], [1.886, 8.276, 10.539]], "Si": [[5.672, 2.264, 9.868], [5.83, 3.763, 3.565], [7.794, 4.005, 5.704], [10.25, 0.732, 8.167]], "Ta": [[2.211, 10.321, 10.211], [1.182, 5.602, 5.828], [0.189, 1.579, 1.797], [8.734, 9.362, 0.88], [2.782, 2.144, 6.632], [6.974, 5.139, 10.051], [4.47, 9.284, 7.176], [6.179, 9.613, 4.591]], "Zr": [[0.17, 2.701, 4.982], [2.436, 7.325, 8.674], [1.939, 9.856, 5.226], [10.372, 8.535, 7.262], [1.844, 5.132, 2.815], [0.881, 8.183, 1.646], [3.966, 1.216, 1.959], [6.734, 7.046, 7.608], [9.79, 3.51, 8.234], [9.206, 10.174, 3.929], [2.295, 3.432, 10.178], [9.328, 4.55, 2.637], [10.081, 6.067, 10.225], [6.613, 6.51, 2.293], [3.913, 8.672, 2.442]]}}, "structure_relaxed_by_dft": {"cubic_cell_side_angstrom": 10.64, "positions_angstrom": {"Mg": [[4.08, 4.629, 8.048], [4.494, 6.816, 5.004], [7.245, 10.45, 8.287], [6.072, 2.016, 6.668], [3.858, 5.917, 0.694], [6.132, 8.593, 10.371], [7.476, 2.117, 1.36], [8.582, 6.946, 5.146]], "O": [[5.302, 5.323, 3.632], [1.934, 9.016, 3.243], [9.837, 8.8, 2.631], [7.474, 5.551, 6.02], [10.515, 4.351, 6.542], [7.706, 9.944, 10.104], [1.826, 1.202, 5.075], [0.257, 5.17, 4.094], [8.677, 5.037, 8.931], [5.704, 5.267, 0.784], [4.888, 7.643, 0.943], [6.007, 1.317, 8.535], [7.949, 3.056, 7.003], [9.062, 10.259, 7.555], [3.076, 5.579, 9.616], [8.894, 3.645, 4.562], [4.415, 3.248, 9.58], [2.878, 4.16, 1.311], [8.32, 5.521, 0.814], [6.363, 3.316, 5.055], [7.26, 0.394, 4.042], [10.491, 7.043, 5.746], [5.829, 10.57, 6.248], [9.508, 1.703, 9.113], [1.967, 2.756, 8.139], [2.643, 6.072, 4.574], [8.471, 7.705, 7.194], [7.857, 8.703, 4.591], [2.642, 6.838, 2.053], [9.888, 7.998, 0.173], [4.622, 2.692, 3.166], [2.949, 1.274, 10.349], [1.828, 8.458, 6.806], [0.461, 4.463, 9.576], [5.605, 1.438, 0.641], [3.445, 9.933, 0.994], [7.06, 7.012, 9.64], [5.922, 9.0, 8.387], [4.363, 3.011, 6.741], [7.032, 3.106, 10.151], [9.259, 2.888, 1.48], [4.225, 7.248, 7.461], [10.519, 1.753, 6.804], [3.325, 9.259, 8.857], [3.887, 8.955, 5.182], [0.586, 3.301, 2.81], [5.515, 7.862, 3.501], [8.201, 6.158, 3.375], [0.764, 10.42, 8.588], [7.058, 3.711, 2.548], [10.235, 1.216, 3.749], [5.958, 5.137, 8.327], [3.286, 0.265, 6.849], [7.334, 8.385, 1.555], [2.371, 5.563, 7.25], [5.913, 8.058, 6.0], [2.007, 1.271, 2.341], [0.573, 10.271, 0.775], [10.545, 9.667, 5.403], [0.315, 7.083, 8.575], [8.877, 0.435, 1.765], [0.264, 5.913, 1.563], [0.787, 2.312, 0.207], [2.015, 3.628, 5.392], [4.805, 10.372, 3.158], [1.846, 8.182, 10.506]], "Si": [[5.65, 2.212, 9.825], [5.778, 3.739, 3.553], [7.743, 3.99, 5.69], [10.163, 0.713, 8.027]], "Ta": [[2.14, 10.215, 10.145], [1.166, 5.672, 5.825], [0.141, 1.572, 1.75], [8.757, 9.357, 0.866], [2.747, 2.145, 6.574], [6.923, 5.056, 9.999], [4.424, 9.228, 7.144], [6.118, 9.592, 4.568]], "Zr": [[0.206, 2.792, 4.891], [2.411, 7.239, 8.616], [1.941, 9.818, 5.168], [10.302, 8.521, 7.203], [1.911, 5.049, 2.847], [0.858, 8.051, 1.68], [3.909, 1.217, 1.931], [6.676, 6.998, 7.592], [9.794, 3.478, 8.196], [9.127, 10.183, 3.945], [2.297, 3.397, 10.119], [9.279, 4.556, 2.614], [10.001, 6.026, 10.162], [6.594, 6.492, 2.266], [3.889, 8.591, 2.424]]}}, "run_times": ["melt and quench on the learned potential PET-MAD-S 1.6 (with VASP's single points, to correct its pressure), 6 runs (97 to 101 atoms): 3,779 to 7,239 s each on 4 vCPUs (AMD EPYC, Intel Xeon).", "r²SCAN+rVV10 relaxation in VASP, 6 runs (97 to 101 atoms): 280 to 1,370 s each on 16 vCPUs (AMD EPYC, Intel Xeon).", "r²SCAN response to a field in VASP, 4 runs (97 to 101 atoms): 1,661 to 2,214 s each on 16 vCPUs (AMD EPYC).", "r²SCAN+rVV10 force constants in VASP, 4 runs (97 to 101 atoms): 488 to 745 s each on 16 vCPUs (AMD EPYC).", "r²SCAN+rVV10 elastic constants in VASP, 6 runs (97 to 101 atoms): 810 to 3,248 s each on 16 vCPUs (AMD EPYC).", "HSE06 levels in VASP, 4 runs (97 to 101 atoms): 220 to 297 s each on 16 vCPUs (AMD EPYC).", "r²SCAN optical spectrum in VASP, 4 runs (97 to 101 atoms): 513 to 915 s each on 16 vCPUs (AMD EPYC, Intel Xeon)."]}